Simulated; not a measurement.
{"step": "Mo(C6H6)* → Mo* + C6H6*", "abbreviations": {"C6H6": "benzene, C6H6"}, "face": "Mo₅Si₃(110)", "about": "Part of a network of reactions for the thermal atomic layer deposition of Mo5Si3 on itself. The slab was cut from the crystal at rev-vdW-DF2's lattice (a = 9.661, c = 4.905 Å), and is 6.8 Å thick, with its lowest 39% of atoms held and Si outermost. In rev-vdW-DF2 it had the lowest surface energy of 18 endings of 3 low-index faces that aren't polar, each in its smallest cell, at chemical potentials midway between those of the film's equilibria with its two neighbouring solids. In rev-vdW-DF2's tests of this slab with Cl, CO and an adatom, a finer k-mesh than the energies' moved an energy of adsorption by up to 0.01 eV (0.7%), a wider cell (where the site was the same) by 0.010 eV (0.5%), and more held layers by 0.11 eV (5.8%), where the percentages are of those energies' mean size.", "method": "Plane-wave PAW DFT in our DFT code. rev-vdW-DF2 made the structures and vibrations, from starts that learned potentials proposed, and r²SCAN+rVV10, optB88-vdW and RPBE are single points on those structures. optB88-vdW is close kin to rev-vdW-DF2, so their agreement shows little, and RPBE has no dispersion, so it binds large fragments too weakly. A star marks what is adsorbed. Each fragment is alone in its cell on a clean face, where a film that grows is crowded and rough. Energies are electronic, with no zero-point energy unless they say so. The slab is Mo30Si24, with its lowest 21 atoms held, in a cell of 1.01 nm² by 25 Å, with a dipole correction. Its k-mesh is 2×2 shifted for structures and 3×3 for energies, which are extrapolated from a Gaussian smearing of 0.2 eV. Each energy had a search for lower electronic states. rev-vdW-DF2's also tested for a magnet, and the other methods have spin only where it found one. Wavenumbers are with the slab held still, so by the reduced mass the stretch of a bond to one of its atoms is too low, by up to about half where that atom is much the lighter. Reactants and products are each at their lowest found, and apart, from runs that aren't among those timed here. Atoms count as bonded within 1.22 times the sum of their covalent radii plus 0.1 Å, and hollows of different stacking aren't told apart.", "search": "The learned potential PET-MAD began 64 scans, and refined the lowest, which it also tried at 24 other places. Another learned potential climbed from 32 copies of the lowest tops. DFT tried 2 of the lowest paths, and a lower one may exist. Moves between sites and conformers are taken to be faster than the step. One calculator jumped between all these structures, which is the likely cause of any warning on its trajectory's energy.", "known_errors": ["Against 15 barriers of small molecules on Ru, Rh, Ir and NiAl, derived from measurements (three are those of functionals that match molecular beams, one of them RPBE), the mean absolute error was 0.41 eV (46% of the mean size) in rev-vdW-DF2, 0.50 (55%) in r²SCAN+rVV10, 0.35 (39%) in optB88-vdW and 0.16 (18%) in RPBE. On average rev-vdW-DF2 put the 7 from the gas 0.56 eV (77%) too low, the 5 splittings on the surface 0.29 eV (31%) too low and the 3 recombinations 0.28 eV (22%) too high. In rev-vdW-DF2, 29 differences between them of over 0.2 eV (0.87 on average) were 58% off, and 86% had the right sign. So rev-vdW-DF2 missed our pass mark (0.2 eV and 25%, with differences under 50% off and 85% right in sign). RPBE met it. Trends between faces are barely tested. No measured case had a halogen, a precursor or a large ligand, or was on Mo or a silicide.", "In all 26 whole reactions that were checked against tabulated enthalpies (of metal halides, carbonyls and RuO₄), all four methods put the way from the gaseous precursor to the film too far uphill, by a mean 1.6 to 1.9 eV a molecule (47% to 57% of the mean size). Their spread doesn't show this error, and how it's shared among the steps is unknown.", "A random 162 steps were searched again on PET-MAD alone, about three times as hard and from another seed. In rev-vdW-DF2 its top was over 0.1 eV lower (about 14% of a typical barrier) in 24, and that much higher in 11. Only 10 of the lower ones were converged saddles that lead to the products, and those were at most 0.5 eV lower.", "As a test of the program alone, VASP made r²SCAN+rVV10 single points on the same structures for 1099 steps of smaller fragments without spin. Its barriers differed from our DFT code's by a mean 0.004 eV (0.6% of their mean size), and by at most 0.03."], "outcome": "On the lowest proposed path DFT couldn't converge this step's saddle, so the barrier is only an estimate, which may be too high or too low. The top is no stationary point: DFT relaxed it with its reacting coordinates held where PET-MAD's path was highest, and with springs on any other bond within the adsorbate that was about to part. Its distances from the slab were held too, as a first relaxation slid away from that point or was otherwise unsound. ", "reaction_energy_eV": {"rev-vdW-DF2": 2.45, "r²SCAN+rVV10": 2.55, "optB88-vdW": 2.47, "RPBE": 2.66, "range": "0.21 eV, 8% of their mean size (0.10 eV without RPBE)", "signs": "agree"}, "in_rev-vdW-DF2": {"apart": {"Mo(C6H6)*": "Mo to 3 Mo and 3 Si", "Mo*": "Mo to 3 Mo and 3 Si", "C6H6*": "C to 1 Si (×2); C to 1 Mo (×2)"}, "at_the_top": {"bonds_to_the_slab_Å": {"Mo1–Si(s)": [2.35, 2.41, 2.44], "Mo1–Mo(s)": [2.83, 2.89, 3.02]}, "own_bonds_Å": {"C2–C4": 1.4, "C4–C6": 1.4, "C6–C8": 1.4, "C8–C10": 1.4, "C2–C12": 1.4, "C10–C12": 1.4}, "bader_charge_e": 0.07, "bader_charges_e": {"Mo1": 0.07, "C2": -0.03, "C4": -0.03, "C6": -0.03, "C8": -0.03, "C10": -0.03, "C12": -0.03}, "work_function_eV": {"clean": 4.92, "with_it": 4.25}, "d_band_centre_of_the_bonded_atoms_when_clean_eV": -0.35, "largest_move_of_a_slab_atom_Å": 0.17, "wavenumbers_cm-1": "51i 44i 29i 24 31 42 109 179 205 393 394 602 603 674 700 839 840 958 959 986 988 1000 1032 1034 1144 1163 1165 1333 1341 1466 1467 1582 1584 3070 3079 3081 3093 3095 3103", "structure_Å": "Mo1 0.00 0.00 0.67; C2 -1.96 0.10 4.21; H3 -2.83 0.75 4.15; C4 -0.72 0.62 4.60; H5 -0.62 1.67 4.85; C6 0.39 -0.23 4.67; H7 1.36 0.18 4.97; C8 0.27 -1.58 4.36; H9 1.14 -2.24 4.41; C10 -0.97 -2.09 3.96; H11 -1.06 -3.15 3.70; C12 -2.08 -1.25 3.88; H13 -3.04 -1.65 3.55; Mo(s) 0.56 0.69 -2.02; Si(s) -1.18 -1.15 -1.01; Mo(s) -2.00 1.55 -0.98; Mo(s) 1.60 -1.78 -0.96; Si(s) 2.24 0.68 0.09; Si(s) 0.39 2.33 0.08"}}, "notes": ["In optB88-vdW, RPBE the top lies below the reactants or the products, so the barrier is only the rise to the higher of those."], "run_times": ["a search for a fragment's poses with the learned potential PET-MAD (67 atoms): 552 s on 16 vCPUs (AMD EPYC).", "a search for a step's saddles with the learned potential PET-MAD (67 atoms): 1,712 s on 16 vCPUs (Intel Xeon).", "rev-vdW-DF2 search for a saddle and its ends in our DFT code, with the learned potential PET-MAD choosing the steps, 2 runs (67 atoms): 721 to 964 s each on 16 vCPUs (Intel Xeon).", "rev-vdW-DF2 relaxation of a slab in our DFT code (54 atoms): 20 s on 16 vCPUs (AMD EPYC).", "rev-vdW-DF2 single point on a slab in our DFT code, with a search for lower electronic states, 3 runs (54 to 67 atoms): 17 to 210 s each on 16 vCPUs (AMD EPYC, Intel Xeon).", "r²SCAN+rVV10 single point on a slab in our DFT code, with a search for lower electronic states, 2 runs (54 to 67 atoms): 51 to 154 s each on 16 vCPUs (AMD EPYC, Intel Xeon).", "optB88-vdW single point on a slab in our DFT code, with a search for lower electronic states, 2 runs (54 to 67 atoms): 41 to 110 s each on 16 vCPUs (Intel Xeon).", "RPBE single point on a slab in our DFT code, with a search for lower electronic states, 2 runs (54 to 67 atoms): 41 to 46 s each on 16 vCPUs (Intel Xeon).", "searches for saddles and their ends with a learned potential, and not DFT (67 atoms): 46 s on one shared H100.", "rev-vdW-DF2 relaxation of a held top in our DFT code, with the learned potential PET-MAD choosing the steps, 2 runs (67 atoms): 79 to 199 s each on 16 vCPUs (AMD EPYC, Intel Xeon).", "rev-vdW-DF2 force constants of an adsorbate by finite differences in our DFT code, 3 runs (67 atoms): 367 to 804 s each on 16 vCPUs (Intel Xeon)."]}